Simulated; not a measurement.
{"formula": "Nb5VRu4", "space_group": "C2/m", "property": "magnetic moments under pressure", "method": {"name": "r²SCAN, from cells of slightly less and more volume with the shape and atoms relaxed, at 0 K", "program": "dft", "known_error": "In our tests of r²SCAN on three strongly magnetic metals, the net moment's fall with pressure was within 12% of the measured one in two of them, but three times too small in YFe₂, and in 29 crystals whose d ln m/d ln V was 1 or more, another meta-GGA found no magnetic order in half, and typically differed by a factor of two in the rest."}, "notes": ["The remaining notes are on the crystal's structure and ground state.", "r²SCAN can give a metal moments that are too large, or that the real one lacks, and can choose the wrong order."], "structure": {"cell": {"a": 13.417, "b": 4.457, "c": 5.467, "beta": 105.9}, "sites": [["Nb", "2a", 0, 0, 0], ["Nb", "4i", 0.1967, 0, 0.2989], ["Nb", "4i", 0.403, 0, 0.1121], ["V", "2c", 0, 0, 0.5], ["Ru", "4i", 0.2025, 0, 0.7999], ["Ru", "4i", 0.3979, 0, 0.5923]], "relaxed_in": "r²SCAN", "starting_structure": "a calculated one from the Alexandria database"}, "values": {"log_moment_slope_with_log_volume": 3.87, "hydrostatic_bulk_modulus_GPa": 227}, "ground_state": {"method": "r²SCAN", "program": "dft", "energy_above_hull_meV_per_atom": 41, "magnetic_order": "antiferromagnetic"}, "notes_on_the_results": {"notes": ["With 2% less and more volume (steps of 0.02 in ln V), and the shape and atoms relaxed, in the same magnetic order, the pressure changes by +4.73 and −4.34 GPa, which is a bulk modulus of 227 GPa. Each 1% of volume changes a by 0.37%, b by 0.31% and c by 0.33%, and the angles too.", "The integral of the spin density's size, which is 0.20 μB per atom, changes by −8.10% when squeezed and by +7.39% when stretched, so d ln m/d ln V is 3.87."]}, "run_times": {"this_property": ["r²SCAN relaxation in a fixed cell, 9 runs (20 atoms, 315 k-points, spin-polarised): from 4.1 min (4 steps) to 8.4 min (5 steps) on 16 vCPUs (Intel Xeon), summing to 54 min."]}}